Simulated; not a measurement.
{"formula": "RbBaZnF6", "space_group": "Imma", "property": "effective masses", "method": {"name": "r²SCAN without spin–orbit coupling or phonons, as the bare bands' conductivity masses, averaged over each edge's carriers at 300 K", "program": "The DFT code and BoltzTraP2 26.3.1"}, "notes": ["A carrier's mass is the harmonic mean over directions.", "The distance to the next band is the least at one k-point, among the states within 0.1 eV of the edge.", "The moments are held in their order, which a real crystal may have lost at 300 K. Another order, even of nearly the same energy, can halve or double a heavy mass.", "Values are capped at 50 mₑ. A heavier mass is only rough, and the interpolation's noise can make it far too light.", "Coordinates of k are in the reciprocal axes of the conventional cell.", "The remaining notes are on the crystal's structure and ground state.", "By the formula's charges, its anions' p bands have holes, which r²SCAN tends to spread too far. A real crystal would probably trap those, on single anions or between two, and so have a wider gap.", "r²SCAN can choose the wrong magnetic order, or give one to a crystal that really has none."], "caution": "Some of these results are doubtful; see the notes after them.", "values": {"electron_mass_mₑ": 30, "electron_masses_by_direction_mₑ": {"along c": 16, "along b": 35, "along a": "over 50"}, "electron_density_of_states_mass_mₑ": 16, "effective_density_of_conduction_states_at_300_K_per_cm3": 1.6e+21, "conduction_bottom_at": "zone-boundary point k = (0.5, 0, 0.5)", "distance_to_the_next_conduction_band_of_its_spin_eV": "over 5", "hole_mass_mₑ": 5.6, "hole_masses_by_direction_mₑ": {"along b": 1.9, "along c": "over 50", "along a": "over 50"}, "hole_density_of_states_mass_mₑ": 14, "effective_density_of_valence_states_at_300_K_per_cm3": 1.4e+21, "valence_top_at": "zone-boundary point k = (0, 0, 1)", "distance_to_the_next_valence_band_of_its_spin_eV": 0.13}, "structure": {"cell": {"a": 7.884, "b": 8.306, "c": 9.921}, "sites": [["Rb", "4e", 0, 0.25, 0.5833], ["Ba", "4a", 0, 0, 0], ["Zn", "4c", 0.25, 0.25, 0.25], ["F", "4e", 0, 0.25, 0.1769], ["F", "4e", 0, 0.25, 0.8555], ["F", "16j", 0.2041, 0.0907, 0.3783]], "relaxed_in": "r²SCAN", "starting_structure": "a calculated one from the Alexandria database"}, "ground_state": {"method": "r²SCAN", "program": "dft", "energy_above_hull_meV_per_atom": 36, "magnetic_order": "antiferromagnetic"}, "notes_on_the_results": {"notes": ["Electrons, whose edge lies at the zone-boundary point k = (0.5, 0, 0.5): 16.1 mₑ along c, 34.6 along b and 110 along a, with a harmonic mean of 29.9. Their density-of-states mass, with all bands and valleys, is 16.0 mₑ. At the edge's own wavevector, the next band of its spin lies 7.77 eV higher. Among the states within 0.1 eV of the edge, that vertical distance falls to about 6.26 eV.", "The valence band comes within 0.02 eV of its top at the zone-boundary point k = (0.5, 0, 0.5) too.", "Holes, whose edge lies at the zone-boundary point k = (0, 0, 1): 1.87 mₑ along b, 830 along c and 1900 along a, with a harmonic mean of 5.60. Their band comes within 0.02 eV of that edge at the zone-boundary point k = (0.5, 0, 0.5), where the gap counts as direct. Their density-of-states mass, with all bands and valleys, is 14.3 mₑ. At the edge's own wavevector, the next band of its spin lies 0.24 eV lower. Among the states within 0.1 eV of the edge, that vertical distance falls to about 0.13 eV.", "The gap of these bands, 0.34 eV, is well under HSE06's, 1.60, so their edges may be other states than the real ones, or have other shapes."], "on_the_method": {"known_error": "We have no test on magnets or on bands as narrow as its electrons' and holes', whose masses depend strongly on the functional, and whose real carriers often hop as small polarons."}}, "run_times": {"this_property": ["r²SCAN single point with band energies, 5 runs (18 atoms, 5×5×5 k-mesh, spin-polarised): from 14 s (bands at 57 k-points) to 67 s (bands at 256 k-points) on 16 vCPUs, summing to 3.2 min.", "BoltzTraP2, band interpolation and Boltzmann transport (18 atoms, 10 bands, 570 irreducible k-points): 9 s on 4 vCPUs (Intel Xeon).", "Together these used 52 vCPU-minutes."]}}